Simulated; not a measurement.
{"formula": "Cs2Fe(SO4)2·6H2O", "space_group": "P2_1/c", "property": "magnetic ordering temperature, exchange couplings and magnons", "method": {"name": "r²SCAN+U (U = 2.5 eV on Fe) fit to collinear orders' energies, with a classical Monte Carlo", "program": "The DFT code and UppASD 6.0.2", "known_error": "On oxides and fluorides with a U it was mostly too low, and came within a quarter of the measured ordering temperature for 7 of 9 in our first test but only 1 of 11 in a second, where it gave 0.1 to 2 times the measured one, and it was far too high for a ferromagnetic iodide."}, "notes": ["These values belong to the calculated collinear order, which may well not be the real one, and another order would have others.", "The couplings are from the energies of collinear orders, with the relaxed crystal held. 13 runs were made, in cells of up to 124 atoms. The k-meshes have 6 to 12 points.", "The model leaves out anisotropy, which can hold a collinear order against a small gain.", "The Curie–Weiss temperature is much rougher than an ordering temperature, and can have the wrong sign where couplings compete.", "A coupling's neighbours are the number of such pairs that an atom of its first site has, on average.", "With the same couplings, quantum spins S would have mean-field and Curie–Weiss temperatures (S + 1)/S times as large as these classical ones.", "With a U the couplings and magnons may still be too strong. Classical spins order too low, which can hide that in the temperature.", "The remaining notes are on the crystal's structure and ground state.", "In our tests on oxides, the gap in r²SCAN with a U missed measured ones by 0.5 eV on average, and was about as often too wide as too narrow.", "r²SCAN+U can choose the wrong magnetic order, or give one to a crystal that really has none."], "caution": "The crystal's structure or ground state is in some doubt; see the notes after the results.", "structure": {"cell": {"a": 6.387, "b": 12.847, "c": 9.329, "beta": 106.61}, "sites": [["Cs", "4e", 0.3546, 0.1443, 0.63], ["Fe", "2a", 0, 0, 0], ["H", "4e", 0.019, 0.6843, 0.6558], ["H", "4e", 0.0779, 0.5979, 0.7795], ["H", "4e", 0.0956, 0.1306, 0.2401], ["H", "4e", 0.3238, 0.1024, 0.2122], ["H", "4e", 0.3113, 0.6418, 0.524], ["H", "4e", 0.3325, 0.5647, 0.4006], ["S", "4e", 0.2581, 0.6453, 0.1041], ["O", "4e", 0.0029, 0.1103, 0.8256], ["O", "4e", 0.0566, 0.6818, 0.1385], ["O", "4e", 0.1685, 0.1164, 0.1632], ["O", "4e", 0.2018, 0.579, 0.9692], ["O", "4e", 0.2944, 0.5678, 0.4953], ["O", "4e", 0.3882, 0.7362, 0.0823], ["O", "4e", 0.3931, 0.5831, 0.2325]], "relaxed_in": "r²SCAN+U (U = 2.5 eV on Fe)", "starting_structure": "a measured one from the Crystallography Open Database"}, "values": {"curie_temperature_K": null, "mean_field_temperature_K": null, "curie_weiss_temperature_K": 0.06, "model_keeps_the_order": false, "magnon_bandwidth_meV": null, "mean_spins_with_what_they_induce_μB": {"Fe": 4.0}, "chief_couplings": [{"pair": "Fe–Fe", "distance_Å": 6.39, "neighbours": 2, "J_meV": 0.01}, {"pair": "Fe–Fe", "distance_Å": 7.94, "neighbours": 4, "J_meV": 0.0}, {"pair": "Fe–Fe", "distance_Å": 9.33, "neighbours": 2, "J_meV": 0.0}]}, "ground_state": {"method": "r²SCAN+U", "program": "dft", "energy_above_hull_meV_per_atom": 0, "magnetic_order": "ferromagnetic", "kind_of_order_is_decided_in_this_method": false}, "notes_on_the_results": {"notes": ["They are fitted to E = −Σ J e·e over pairs of unit vectors, so a positive J favours parallel spins. There are 4 couplings, out to 9.3 Å, which take in those of longer bonds. Of the couplings, 1 is too small to tell from none, and taken as none. The fit misses the energies by 0.00 meV per spin, where those energies span 0.03 meV per spin.", "All of one atom's couplings add up to: Fe +0.02 meV.", "Cooled in UppASD, the model ends in a spiral with a period of about 12 Å, 0.01 meV per spin below this order. That gain is 40.9% of the cooled state's energy. In that state the Fe–Fe pairs at 7.94 Å that are parallel in this order have a mean cosine of −0.71, and the Fe–Fe pairs at 9.33 Å that are parallel in this order have a mean cosine of 0.00.", "In a classical Monte Carlo (UppASD) the cooled state orders at 0.04 K, against 0.10 K in mean field. Since that state isn't the collinear order that was calculated, neither of its temperatures is given as a value.", "The remaining notes are on the crystal's structure and ground state.", "The magnetic order is undecided, since the lowest states are too close to rank with confidence."]}, "run_times": {"this_property": ["r²SCAN+U single point, 13 runs (spin-polarised): from 19 s (62 atoms, 12 k-points) to 56 s (124 atoms, 10 k-points) on 16 vCPUs (AMD EPYC), summing to 8.0 min.", "UppASD, classical Heisenberg Monte Carlo temperature scan with the model's ground state (2 spins and 8 couplings per cell, supercells of some thousands of spins): 28 s on 16 vCPUs (AMD EPYC).", "Together these used 2.3 vCPU-hours."]}}